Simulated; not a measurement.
{"formula": "Tl2MnAs2S5", "space_group": "Cmce", "property": "band gap", "method": {"name": "HSE06, without phonons or spin–orbit coupling, but for the values that name the coupling", "program": "dft", "known_error": "In our tests on 44 magnetic insulators of 3d metals, HSE06 missed the measured gap, mostly an edge of absorption, by 0.7 eV on average, and was usually too wide."}, "notes": ["HSE06's band edges were sought on its k-mesh, at points where the ground state's bands lie at or near their edges, and where its own levels pointed to a narrower gap. So a place that symmetry doesn't fix is usually taken from those bands, and is only rough.", "That is with the moments along c, and is only an estimate, since a magnet's band edges may be other states in the two methods.", "Coordinates of k are in the reciprocal axes of the conventional cell.", "The remaining notes are on the crystal's structure and ground state.", "r²SCAN can choose the wrong magnetic order, or give one to a crystal that really has none."], "values": {"band_gap_eV": 2.36, "gap_type": "indirect", "valence_top_at": "near k = (0.03, 0.56, 0)", "conduction_bottom_at": "zone-boundary point k = (1, 0, 0)", "least_direct_gap_eV": 2.52, "least_direct_gap_at": "near k = (0.03, 0.56, 0)", "band_gap_with_spin_orbit_eV": 2.32}, "structure": {"cell": {"a": 15.489, "b": 7.672, "c": 16.892}, "sites": [["Tl", "8d", 0.1474, 0, 0], ["Tl", "8f", 0, 0.0931, 0.1785], ["Mn", "8e", 0.25, 0.1503, 0.25], ["As", "16g", 0.1158, 0.0288, 0.6071], ["S", "8f", 0, 0.1598, 0.3807], ["S", "16g", 0.1354, 0.1039, 0.7355], ["S", "16g", 0.2195, 0.171, 0.3984]], "relaxed_in": "r²SCAN", "starting_structure": "a measured one from the Crystallography Open Database"}, "ground_state": {"method": "r²SCAN", "program": "dft", "energy_above_hull_meV_per_atom": 6, "band_gap_eV": 1.54, "band_gap_with_spin_orbit_eV": 1.5, "magnetic_order": "antiferromagnetic"}, "notes_on_the_results": {"notes": ["The gap with spin–orbit coupling is HSE06's, less the 0.04 eV that the coupling takes from the gap in r²SCAN on this structure."]}, "run_times": {"this_property": ["HSE06 single point with band energies (40 atoms, 9 k-points, bands at 6 k-points, spin-polarised): 2.3 min on 32 vCPUs (AMD EPYC)."]}}